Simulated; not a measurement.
{"formula": "BaZn2As2", "space_group": "Pnma", "property": "Bader charges", "method": {"name": "r²SCAN, with Bader's analysis of the density", "program": "our DFT code", "known_error": "In our tests on over 100 crystals, our DFT code's and VASP's mean charges of an element differed by 0.01 e in the median, and by about 0.3 e at most, in perchlorates, where our DFT code's match a calculation with all the electrons."}, "notes": ["A Bader charge is not an oxidation state: in a salt it's usually smaller, and in an alloy it also counts how the atoms share the space.", "Our own script averages the atoms' charges, and gives any maximum of the density on a bond between two like atoms of a non-metal or metalloid to those atoms."], "caution": "The crystal's structure or ground state is in some doubt; see the notes after the results.", "values": {"mean_charges_e": {"Ba": 1.36, "Zn": 0.47, "As": -1.15}, "mean_basin_volumes_Å3": {"Ba": 26.5, "Zn": 15.6, "As": 29.0}}, "structure": {"cell": {"a": 10.032, "b": 4.246, "c": 10.874}, "sites": [["Ba", "4c", 0.247, 0.25, 0.3262], ["Zn", "4c", 0.048, 0.25, 0.6172], ["Zn", "4c", 0.099, 0.25, 0.0505], ["As", "4c", 0.3504, 0.25, 0.0399], ["As", "4c", 0.4788, 0.25, 0.6595]], "relaxed_in": "r²SCAN", "starting_structure": "a measured one from the Crystallography Open Database"}, "ground_state": {"method": "r²SCAN", "program": "our DFT code", "energy_above_hull_meV_per_atom": 0, "magnetic_order": "none"}, "notes_on_the_results": {"notes": ["The remaining notes are on the crystal's structure and ground state.", "Learned potentials relaxed some other structures of this formula and put them higher, and DFT didn't calculate them, so one may still be lower.", "At its size, the gap in r²SCAN is typically 20 to 40% too narrow, by our tests, and can be under half the real one."]}, "run_times": {"this_property": ["Our DFT code, r²SCAN single point with Bader charges (20 atoms, 84 k-points): 49 s on 4 vCPUs (AMD EPYC)."]}}